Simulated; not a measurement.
{"formula": "La5RuSn2", "space_group": "Pbam", "property": "surface energy and work function", "of": {"face": "(1 0 0)", "termination": "La, with La at 0.56 Å and Sn at 0.90 Å beneath it as cut"}, "method": {"name": "r²SCAN on a slab", "program": "dft", "known_error": "In our r²SCAN tests, work functions were 0.2 eV too low on average and up to 0.7 (37 faces of 16 crystals), and five elements' mean surface energies within 21% of measurement; compounds' are untested."}, "notes": ["The surface stress is rough: in our test on one face of a metal, it went from 0.8 to 1.9 N/m with the mesh and the thickness.", "The cut breaks 13.1 La–Sn (3.44 to 3.54 Å) and 9.8 La–La (3.63 to 4.00 Å) bonds per nm², for the two new faces together.", "The slab is bare and stoichiometric. A learned potential (PET-OMat) chose its cut and starting positions, from which r²SCAN relaxed it. A reconstruction may have been missed, and no other thickness was tried.", "The values leave out spin–orbit coupling."], "structure": {"cell": {"a": 8.375, "b": 12.643, "c": 4.826}, "sites": [["La", "2a", 0, 0, 0], ["La", "4g", 0.1253, 0.3042, 0], ["La", "4h", 0.1921, 0.5664, 0.5], ["Ru", "2c", 0, 0.5, 0], ["Sn", "4h", 0.0845, 0.8294, 0.5]], "relaxed_in": "r²SCAN", "starting_structure": "a calculated one from the Alexandria database", "slab": {"atoms": 32, "thickness_A": 16.8, "surface_cell": {"a": 4.83, "b": 12.64, "gamma": 90.0}}}, "values": {"surface_energy_J_per_m2": 0.75, "work_function_eV": 2.43, "tensile_surface_stress_averaged_over_directions_N_per_m": 0.8, "outer_atoms_move_out_from_slab_middle_A": {"La": -0.05}}, "ground_state": {"method": "r²SCAN", "program": "dft", "energy_above_hull_meV_per_atom": 0, "magnetic_order": "none"}, "run_times": {"this_property": ["The learned potential PET-OMat, first guess at the structure, which DFT may not use (16 atoms): 11 s on 4 vCPUs (AMD EPYC).", "The learned potential PET-OMat, screening and relaxations of candidate slabs, 3 runs (at most 112 atoms): from 33 s (1 face) to 4.3 min (14 faces) on 16 vCPUs (Intel Xeon), summing to 6.3 min.", "r²SCAN relaxation in a fixed cell, 5 runs (cell with vacuum): from 75 s (16 atoms, 40 k-points, 5 steps) to 5.0 min (64 atoms, 12 k-points, 10 steps) on 16 vCPUs, summing to 18 min.", "r²SCAN single point, 9 runs: from 74 s (16 atoms, 84 k-points, cell with vacuum) to 6.6 min (64 atoms, 24 k-points, cell with vacuum) on 16 vCPUs (Intel Xeon), summing to 30 min.", "Together these used 14 vCPU-hours.", "These runs were for 5 cuts of its faces together."]}}